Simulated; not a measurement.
{"formula": "Ba3AsN", "space_group": "Pnma", "property": "relaxed structure and formation energy", "method": {"name": "r²SCAN+rVV10", "program": "dft"}, "notes": ["A learned potential took the relaxation's first steps, and DFT finished it. No distortion of lower symmetry was looked for, except any that an order of spins or orbitals brings, so the crystal may be unstable against one.", "The hull is built from a list of measured and predicted phases of these elements, in the same method. Most of those were relaxed by a learned potential and then loosely by DFT, which in a few left the potential's cell as it was.", "A label such as Ba1 counts that element's sites, in the structure's order.", "The formation energy is relative to bcc Ba, grey As and N₂ molecules."], "caution": "Some of these results are doubtful; see the notes after them.", "values": {"formation_energy_eV_per_atom": -1.042, "energy_above_hull_meV_per_atom": 26, "cohesive_energy_eV_per_atom": 3.95, "band_gap_eV": 0.52, "gap_is_direct": true, "least_direct_gap_eV": 0.52, "density_g_per_cm3": 5.38, "volume_Å3_per_atom": 30.91, "magnetic_order": "none", "dimensions_of_bonding": 3, "is_polar": false, "nearest_neighbours_Å": {"Ba–N": 2.75, "Ba–As": 3.3}, "neighbours": {"Ba1": "2 N at 2.75 Å (155° apart) and 2 As at 3.31 and 3.37 Å [BaN₂As₂, with angles of 91, 101, 111 and 155°]", "Ba2": "2 N at 2.76 and 2.77 Å (153° apart) and 3 As (1 at 3.30, 1 at 3.63 and 1 at 3.72 Å) [BaN₂As₃ square pyramid]", "As": "8 Ba at 3.30 to 3.72 Å", "N": "6 Ba (2 at 2.75, 2 at 2.76 and 2 at 2.77 Å)"}, "shortest_distances_of_other_pairs_Å": {"Ba–Ba": 3.84}, "lowest_mixture_of_other_formulas": [{"formula": "Ba20As13", "space_group": "Fdd2", "share_of_atoms": 0.508, "formation_energy_eV_per_atom": -1.345, "structure_is_from": "the Materials Project"}, {"formula": "Ba12N7", "space_group": "P2/m", "share_of_atoms": 0.43, "formation_energy_eV_per_atom": -0.672, "structure_is_from": "our own calculations"}, {"formula": "BaN2", "space_group": "C2/c", "share_of_atoms": 0.062, "formation_energy_eV_per_atom": -0.758, "structure_is_from": "the Materials Project"}], "energy_above_that_mixture_meV_per_atom": -23}, "structure": {"cell": {"a": 7.679, "b": 10.74, "c": 7.496}, "sites": [["Ba", "4c", 0.0234, 0.25, 0.0759], ["Ba", "8d", 0.2056, 0.0406, 0.7045], ["As", "4c", 0.4534, 0.25, 0.9878], ["N", "4a", 0, 0, 0]], "relaxed_in": "r²SCAN+rVV10", "before_relaxation": {"source": "a calculated one from the Alexandria database", "space_group": "Pnma", "cell": {"a": 7.889, "b": 10.909, "c": 7.573}, "sites": [["Ba", "4c", 0.0296, 0.25, 0.0843], ["Ba", "8d", 0.2002, 0.0451, 0.7013], ["As", "4c", 0.4435, 0.25, 0.9837], ["N", "4a", 0, 0, 0]]}}, "notes_on_the_results": {"notes": ["With a gap as narrow as this crystal's, r²SCAN+rVV10 can put the wrong valley lowest, as it does in Ge.", "Through its 2 As and 2 N, Ba1 shares edges with 6 Ba, and corners with 12 Ba (Ba–N/As–Ba 88 to 180°). Through its 3 As and 2 N, Ba2 shares edges with 9 Ba, and corners with 13 Ba (Ba–N/As–Ba 91 to 180°).", "The crystal lies 26 meV per atom above another structure of this formula, one built by analogy with a form of Ba₃SbN, in space group P6_3/mmc. That structure has a formation energy of −1.068 eV per atom and 29.9 Å³ per atom, and is listed with 10 atoms in its primitive cell. On its own mesh of k-points, that structure's gap is 1.1 eV in r²SCAN+rVV10.", "The relaxed crystal is itself among the listed phases, one built by analogy with a form of Ca₃AsN.", "No moments survive from a start with parallel spins.", "The band gap is direct, at Γ.", "At its size, the gap in r²SCAN+rVV10 is typically 20 to 40% too narrow, by our tests, and can be under half the real one."], "on_the_method": {"known_error": "On compounds with a large volume per atom in our tests, it missed measured formation enthalpies by 0.06 eV per atom and volumes by 1.7% on average. Its competing phases and elements may have used any of our builds. Put on one zero, their energies agreed within 0.13 meV per atom in nine of ten, but about one magnetic run in fifty ended in another state."}}, "run_times": {"relaxation_and_ground_state": ["The learned potential PET-MAD, first guess at the structure, which DFT may not use (20 atoms): 12 s on 4 vCPUs (AMD EPYC).", "r²SCAN+rVV10 single point, 2 runs (20 atoms): 11 s (3×3×3 k-mesh, spin-polarised) and 12 s (72 k-points) on 16 vCPUs (AMD EPYC).", "r²SCAN+rVV10 relaxation (20 atoms, 36 k-points, 6 steps): 20 s on 16 vCPUs (AMD EPYC).", "r²SCAN+rVV10 single point with band energies, 2 runs (20 atoms, 36 k-points): 10 s (bands at 4 k-points) and 26 s (bands at 72 k-points) on 16 vCPUs (AMD EPYC).", "Together these used 22 vCPU-minutes."]}}